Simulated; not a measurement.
{"formula": "Ni8Rh2Sn", "space_group": "C2/m", "property": "relaxed structure and formation energy", "method": {"name": "r²SCAN", "program": "dft", "known_error": "On magnetic metals in our tests, it missed measured formation enthalpies by 0.08 eV per atom and volumes by 2% on average. Its competing phases and elements may have used any of our builds. Put on one zero, their energies agreed within 0.13 meV per atom in nine of ten, but about one magnetic run in fifty ended in another state."}, "notes": ["A learned potential took the relaxation's first steps, and DFT finished it. No distortion of lower symmetry was looked for, except any that an order of spins or orbitals brings, so the crystal may be unstable against one.", "The values with spin–orbit coupling rest on a further run, with no atom moved and the spins started along c. All the others leave it out.", "The hull is built from a list of measured and predicted phases of these elements, in the same method. Most of those were relaxed by a learned potential and then loosely by DFT, which in a few left the potential's cell as it was.", "In our tests the cohesive energies of 22 transition metals missed by 0.4 eV per atom on average, and a compound carries its elements' errors in proportion.", "The states at the Fermi level are averaged over about 0.1 eV.", "A label such as Ni1 counts that element's sites, in the structure's order.", "The formation energy is relative to ferromagnetic fcc Ni, fcc Rh and grey Sn.", "Our list of phases has no other structure of this formula, so none was compared.", "r²SCAN puts grey tin, the reference for Sn, about 0.1 eV per atom too far below white tin, the metal (against the real difference in Mehl et al., arXiv:2010.07168). So a metal's formation energy can be about 0.1 eV too high for each Sn atom, as our fit to measured intermetallics also finds, with a wide scatter. That changes its energy above the hull only where elemental Sn is a competing phase.", "The magnetic orders were compared without spin–orbit coupling, which is strong on Rh, and can change which is lowest.", "r²SCAN can give a metal moments that are too large, or that the real one lacks, and can choose the wrong order."], "structure": {"cell": {"a": 13.088, "b": 3.627, "c": 5.752, "beta": 105.34}, "sites": [["Ni", "4i", 0.0904, 0, 0.4621], ["Ni", "4i", 0.185, 0, 0.9135], ["Ni", "4i", 0.361, 0, 0.8129], ["Ni", "4i", 0.4535, 0, 0.2843], ["Rh", "4i", 0.275, 0, 0.3584], ["Sn", "2a", 0, 0, 0]], "relaxed_in": "r²SCAN", "before_relaxation": {"source": "a calculated one from the Alexandria database", "space_group": "C2/m", "cell": {"a": 13.184, "b": 3.677, "c": 5.811, "beta": 105.46}, "sites": [["Ni", "4i", 0.0902, 0, 0.463], ["Ni", "4i", 0.1849, 0, 0.9124], ["Ni", "4i", 0.3611, 0, 0.8143], ["Ni", "4i", 0.4539, 0, 0.283], ["Rh", "4i", 0.2747, 0, 0.3599], ["Sn", "2a", 0, 0, 0]]}}, "values": {"formation_energy_eV_per_atom": -0.013, "energy_above_hull_meV_per_atom": 91, "cohesive_energy_eV_per_atom": 4.68, "band_gap_eV": 0.0, "states_at_fermi_level_per_eV_per_atom": 1.08, "unenhanced_sommerfeld_coefficient_mJ_per_K2_per_mol_of_atoms": 2.53, "density_g_per_cm3": 10.01, "volume_Å3_per_atom": 11.97, "magnetic_order": "ferromagnetic", "kind_of_order_is_decided_in_this_method": true, "net_moment_μB_per_formula_unit": 6.05, "formation_energy_with_spin_orbit_eV_per_atom": -0.013, "band_gap_with_spin_orbit_eV": 0.0, "states_at_fermi_level_with_spin_orbit_per_eV_per_atom": 1.09, "dimensions_of_bonding": 3, "is_polar": false, "nearest_neighbours_Å": {"Ni–Ni": 2.46, "Ni–Rh": 2.48, "Ni–Sn": 2.59}, "neighbours": {"Ni1": "8 Ni at 2.49 to 2.59 Å, 3 Rh (2 at 2.55 and 1 at 2.64 Å) and 1 Sn at 2.61 Å [cuboctahedron]", "Ni2": "8 Ni at 2.51 to 2.60 Å, 3 Rh (1 at 2.52 and 2 at 2.54 Å) and 1 Sn at 2.60 Å [cuboctahedron]", "Ni3": "7 Ni at 2.52 to 2.66 Å, 3 Rh (2 at 2.55 and 1 at 2.56 Å) and 2 Sn at 2.59 Å [cuboctahedron]", "Ni4": "9 Ni at 2.46 to 2.66 Å, 1 Rh at 2.48 Å and 2 Sn at 2.62 Å [cuboctahedron]", "Rh": "10 Ni at 2.48 to 2.64 Å and 2 Rh at 2.63 Å [cuboctahedron]", "Sn": "12 Ni at 2.59 to 2.62 Å [cuboctahedron]"}, "shortest_distances_of_other_pairs_Å": {"Sn–Sn": 3.63, "Rh–Sn": 3.64}, "lowest_mixture_of_other_formulas": [{"formula": "Ni", "share_of_atoms": 0.636}, {"formula": "Rh2NiSn", "space_group": "I4/mmm", "share_of_atoms": 0.364, "formation_energy_eV_per_atom": -0.287, "structure_is_by_analogy": true}], "energy_above_that_mixture_meV_per_atom": 91}, "run_times": {"relaxation_and_ground_state": ["The learned potential PET-OMat, first guess at the structure, which DFT may not use (11 atoms): 8 s on 4 vCPUs (Intel Xeon).", "r²SCAN single point, 2 runs (11 atoms): 10 s (240 k-points, light settings) and 17 s (80 k-points, spin-polarised) on 4 vCPUs (Intel Xeon).", "r²SCAN single point, 46 runs (spin-polarised): from 6 s (11 atoms, 240 k-points, light settings) to 49 s (44 atoms, 72 k-points, light settings) on 16 vCPUs, summing to 15 min.", "r²SCAN relaxation, 2 runs (spin-polarised, 5 steps): 28 s (11 atoms, 336 k-points) and 44 s (22 atoms, 144 k-points) on 16 vCPUs (Intel Xeon).", "r²SCAN single point, 5 runs (11 atoms, 240 k-points, spin-polarised, light settings): 2.7 to 5.5 min each on 16 vCPUs, summing to 20 min.", "r²SCAN single point with band energies, 2 runs (11 atoms, 756 k-points, spin-polarised): 40 s (bands at 250 k-points) and 63 s (bands at 251 k-points) on 16 vCPUs (Intel Xeon).", "r²SCAN single point with density of states (11 atoms, 196 k-points, 1,568-point k-mesh for the density of states, spin-polarised): 40 s on 16 vCPUs (Intel Xeon).", "r²SCAN+SOC single point with density of states (11 atoms, 196 k-points, 1,568-point k-mesh for the density of states): 2.0 min on 16 vCPUs (Intel Xeon).", "Together these used 11 vCPU-hours."]}}